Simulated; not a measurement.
{"material": "amorphous Sn₄₆In₂₄Ge₂₂Al₈ oxide", "nominal_atomic_percent": {"Al": 2.82, "Ge": 7.75, "In": 8.45, "O": 64.79, "Sn": 16.2}, "how_its_cells_were_made": "The learned potential PET-MAD-S 1.6 cooled 6 melts of about 100 atoms (starting temperature 3500 to 3900 K) at 76 to 86 K/ps, with its pressure corrected to DFT's, to 45% of their starting temperature, and then to 300 K in a few ps. VASP, in r²SCAN+rVV10 without spin, then relaxed each glass's atoms and volume at 0 K. Springs kept the hot anions from pairing. So fast a quench leaves more disorder than a real glass has, and the composition may really crystallise or unmix.", "cell": "Number 1 of 6. One cell's values scatter about the glass's.", "atoms_in_the_cell": {"Al": 3, "Ge": 8, "In": 9, "O": 66, "Sn": 16}, "structure": {"method": "A learned potential's quench, last relaxed in r²SCAN+rVV10 by our DFT code.", "cubic_cell_side_angstrom": 10.986, "positions_angstrom": {"Al": [[2.2, 1.5, 4.39], [0.73, 6.64, 9.44], [6.36, 1.04, 9.48]], "Ge": [[2.74, 9.24, 5.58], [4.99, 1.52, 6.35], [4.17, 3.47, 3.63], [7.92, 7.7, 5.55], [6.89, 3.54, 0.38], [0.22, 6.13, 1.45], [7.27, 10.02, 3.21], [3.22, 6.74, 8.14]], "In": [[1.45, 10.01, 2.68], [8.08, 7.31, 2.22], [10.12, 2.81, 1.2], [1.22, 3.67, 8.97], [2.48, 3.34, 1.19], [9.22, 8.87, 8.24], [7.57, 3.9, 3.48], [4.89, 6.02, 5.05], [7.37, 10.93, 6.55]], "O": [[1.53, 9.87, 0.55], [9.51, 6.47, 0.91], [3.16, 4.75, 4.33], [7.43, 8.85, 6.86], [0.76, 1.68, 8.65], [9.3, 10.75, 7.39], [9.8, 1.53, 5.41], [10.72, 9.46, 3.81], [10.89, 5.0, 9.89], [3.11, 8.84, 2.2], [6.9, 8.46, 4.07], [1.62, 5.74, 8.14], [9.61, 7.82, 6.29], [2.55, 10.65, 4.52], [6.15, 7.98, 1.29], [3.4, 6.13, 6.46], [2.94, 3.49, 10.18], [2.21, 7.83, 9.2], [5.66, 4.04, 4.38], [8.37, 4.18, 5.43], [6.09, 5.02, 10.81], [4.45, 9.03, 10.32], [4.22, 8.46, 5.04], [1.04, 1.94, 0.49], [5.89, 2.6, 10.2], [4.67, 7.87, 7.88], [9.64, 3.44, 3.2], [6.11, 10.35, 8.81], [2.6, 9.78, 7.21], [7.98, 5.16, 8.33], [8.36, 9.45, 1.95], [8.57, 4.07, 0.07], [0.66, 4.43, 1.52], [0.84, 0.99, 3.28], [9.24, 1.71, 10.48], [7.04, 5.55, 2.31], [8.89, 6.91, 4.14], [4.91, 1.74, 8.12], [4.38, 5.65, 8.98], [4.75, 6.72, 3.16], [3.83, 2.12, 5.21], [0.25, 5.31, 5.45], [7.13, 7.26, 9.58], [3.05, 2.25, 2.95], [7.0, 2.69, 1.87], [5.81, 4.24, 7.46], [9.52, 0.82, 1.96], [7.65, 1.64, 8.33], [6.91, 0.14, 0.03], [1.26, 2.85, 5.26], [2.82, 3.5, 7.52], [9.73, 3.12, 7.47], [5.15, 10.75, 6.41], [1.55, 7.98, 5.45], [8.46, 9.19, 10.25], [6.67, 1.94, 5.93], [0.55, 7.0, 2.89], [10.09, 7.23, 9.07], [4.33, 4.13, 1.93], [3.19, 0.23, 9.51], [5.63, 10.46, 2.83], [6.69, 6.47, 6.1], [1.03, 7.06, 0.2], [3.55, 6.47, 0.55], [10.54, 10.6, 9.81], [8.07, 10.9, 4.44]], "Sn": [[2.79, 8.24, 0.23], [4.43, 3.58, 8.87], [6.46, 9.06, 10.52], [10.27, 3.45, 5.18], [9.77, 1.35, 8.52], [4.8, 8.68, 3.16], [8.97, 5.76, 9.97], [10.01, 0.37, 3.88], [5.22, 5.92, 1.38], [1.37, 0.42, 10.19], [6.19, 6.27, 8.14], [4.2, 9.9, 8.35], [7.68, 3.43, 7.16], [2.09, 4.61, 6.01], [8.95, 10.85, 0.3], [10.83, 7.37, 4.72]]}}, "density": {"method": "The volume that VASP's r²SCAN+rVV10 gave after the learned potential's quench.", "known_error": "It was 4% from the measured density (root mean square) in 45 oxide glasses and dense films.", "g_per_cm3": 5.82}, "thermal_conductivity": {"method": "Calculated by the harmonic theory of Allen and Feldman, in r²SCAN+rVV10 without spin, by our plane-wave PAW DFT code. That relaxed the cell's atoms again at its volume, to 0.003 eV/Å, and found its force constants by perturbation theory, at 500 eV and Γ. They were interpolated to 4×4×4 wavevectors, with the long-ranged forces of the Born charges. A mode's diffusivity sums its couplings to the others by the heat flux, and we gave that sum's delta function a Gaussian's standard deviation of 1.1 meV, which is four spacings of the lower half of the modes. The modes have Bose–Einstein statistics, and the structure is frozen at every temperature. Anharmonicity, the long free paths of sound waves, any electrons' heat and a film's interfaces are left out.", "known_error": "It usually reads low, and it failed its check on films. For about 55 bulk oxide glasses at room temperature, it gave a median 0.8 of the measured value, and 0.65 to 1.1 for eight in ten. About a quarter of those were measured as diffusivities, which we multiplied by our own heat capacities. For 19 oxide and nitride films the median was 0.8 too, but that range was 0.5 to 1.6, and it predicted the changes between one laboratory's films no better than assuming none. In–Zn and In–Ga–Zn oxides read 0.45 to 0.75, and no oxide of Hf or Zr could be checked. Other temperatures are nearly unchecked, and the cold values can be much lower still, as Si₃N₄'s was at 100 K.", "at_300_k_w_per_m_k": 0.715, "along_x_y_and_z_at_300_k_w_per_m_k": [0.753, 0.69, 0.703], "by_temperature_w_per_m_k": {"100 K": 0.395, "150 K": 0.521, "200 K": 0.608, "250 K": 0.671, "300 K": 0.715, "400 K": 0.771, "500 K": 0.802, "600 K": 0.82}}, "dielectric_response": {"method": "Perturbation theory in r²SCAN+rVV10 by our DFT code, on a shifted 2×2×2 mesh, with the ions' part from the harmonic modes at Γ. One soft mode can dominate that part in a cell.", "known_error": "These weren't themselves checked against measurements. In 356 oxide cells both constants were a median 2% above those of a method in VASP, whose static constant erred by about 25% against measured oxides. That one was 1.6 to 1.8 times too high for five of nine films with much La or Zr, and only 0.4 to 0.6 of the four highest measured constants, those of Nb₂O₅, SrTa₂O₆, LaLuO₃ and a bismuth borate.", "electronic_dielectric_constant": 3.87, "static_dielectric_constant": 12.0, "mean_born_charges_e": {"Al": 2.99, "Ge": 3.41, "In": 3.3, "O": -1.98, "Sn": 4.04}}, "run_times": ["r²SCAN+rVV10 relaxation, perturbation theory with a field and Allen–Feldman sums in our DFT code (102 atoms): 640 s on 16 vCPUs (AMD EPYC)."]}